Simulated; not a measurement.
{"formula": "Mg6ZnGa", "space_group": "Amm2", "property": "Bader charges", "method": {"name": "r²SCAN, with Bader's analysis of the density", "program": "our DFT code", "known_error": "In our tests on over 100 crystals, our DFT code's and VASP's mean charges of an element differed by 0.01 e in the median, and by about 0.3 e at most, in perchlorates, where our DFT code's match a calculation with all the electrons."}, "notes": ["Sites are numbered by element in the order of the structure's list, and are given only where an element's atoms differ by 0.05 e or more.", "A Bader charge is not an oxidation state: in a salt it's usually smaller, and in an alloy it also counts how the atoms share the space.", "Our own script averages the atoms' charges, and gives any maximum of the density on a bond between two like atoms of a non-metal or metalloid to those atoms.", "Electrons between the atoms, as in an electride, count as an atom's unless the density has a maximum there."], "structure": {"cell": {"a": 4.899, "b": 6.262, "c": 10.515}, "sites": [["Mg", "2a", 0, 0, 0.0005], ["Mg", "2a", 0, 0, 0.5], ["Mg", "4d", 0, 0.2483, 0.2436], ["Mg", "4e", 0.5, 0.2501, 0.4166], ["Zn", "2b", 0.5, 0, 0.1649], ["Ga", "2b", 0.5, 0, 0.6657]], "relaxed_in": "r²SCAN", "starting_structure": "a calculated one from the Alexandria database"}, "values": {"mean_charges_e": {"Mg": 1.23, "Zn": -2.35, "Ga": -2.49}, "charges_of_unlike_sites_e": {"Mg1": 1.13, "Mg2": 1.13, "Mg3": 1.31, "Mg4": 1.26}, "mean_basin_volumes_Å3": {"Mg": 9.5, "Zn": 39.1, "Ga": 41.5}, "electrons_outside_the_atoms_per_formula_unit": 2.56}, "ground_state": {"method": "r²SCAN", "program": "our DFT code", "energy_above_hull_meV_per_atom": 73, "magnetic_order": "none"}, "notes_on_the_results": {"notes": ["The density has maxima away from the nuclei, whose 2.56 electrons per formula unit belong to no atom.", "The basins leave out 15% of the cell, where the density is under 0.001 electrons per bohr³ or belongs to no atom."]}, "run_times": {"this_property": ["Our DFT code, r²SCAN single point with Bader charges (8 atoms, 576 k-points): 31 s on 4 vCPUs (AMD EPYC)."]}}